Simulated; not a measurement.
{"property": "migration barrier, by several methods", "host": "SiC", "host_structure": "3C", "defect": "interstitial Zr", "charge": 4, "unpaired_electrons": 0, "definition": "The highest point of the lowest path that was found on which the guest can travel without end in at least one direction, counted from the defect's lowest form (a form is a relaxed local minimum), at a fixed charge and spin. As for diffusion in equilibrium, the path needn't pass through that form, though a guest that starts there has to get out of it first. The guest may take a host atom's site while that atom stays beside it (within 3.3 Å for the lowest form, unless the path has a lower one, and about 4.7 Å on the way, or 0.3 Å more in the larger cell). It leaves out the energy to form the defect, and any trapping at others. That path is r²SCAN's, for travel in all three dimensions, to within about 0.05 eV. A rough first look in r²SCAN tried the charges +4, +3, +2, +1 and 0. This one was taken as the lowest of those over part of the gap. It needn't be the stable one at a given Fermi level.", "in_every_method": "The structures are r²SCAN's, in fixed supercells on the host's r²SCAN lattice, and the other methods' values are at those. A method shares the doubts of those that it builds on. There is no zero-point, thermal or spin–orbit term, and the two functionals have no added dispersion term. The values are for supercells with no spin polarisation, and a state with opposite moments on two parts of the defect can be lower. A charged cell has a uniform background, and no correction, which would nearly cancel in a barrier.", "check_against_measurements": "Only the two functionals were set against measurements of anything like this defect. The search can miss a lower form or path, which no later method would mend, and a measured barrier can include trapping or be along a harder direction.", "methods": [{"method": "r²SCAN", "program": "dft", "how": "Plane-wave PAW DFT, on the host's r²SCAN lattice, with the supercell fixed and all atoms free. Forms were relaxed from many starts and joined by climbing-image elastic bands, in r²SCAN at 420 eV, in 128 sites with one mean-value k-point. The search then went on from its low forms and hops in 250 sites with one mean-value k-point. In all it took 109 relaxations and 86 bands in r²SCAN. r²SCAN's barrier is from single points on the deciding structures, at 520 eV with 2×2×2 k-points. Those runs were made earlier, and aren't among the times below.", "known_error": "It missed 10 loosely measured barriers of interstitials, most in nitrides, by 0.43 eV on average (at worst 1.15 too low).", "doubts": ["Some of these results are doubtful; see the notes after them."], "barrier_eV": 2.89, "notes_on_the_results": {"doubts": ["In r²SCAN a form with the displaced host atom further from the guest, or the host further rearranged, lies up to 0.5 eV below the lowest compact form. It isn't the zero here, so the barrier may be too low by that much, or the defect may break up before it travels."]}}, {"method": "HSE06", "program": "dft", "how": "r²SCAN's value, plus the change from r²SCAN to HSE06 in self-consistent single points, in 128 sites at 520 eV with one mean-value k-point.", "known_error": "With its own structures it did about as well as r²SCAN on those.", "barrier_eV": 2.85}, {"method": "RPA+ on r²SCAN's orbitals", "program": "dft", "how": "r²SCAN's value, plus the change from r²SCAN to exact exchange with random-phase correlation and a local short-range correction, evaluated once on r²SCAN's orbitals. That is for the whole cell of 128 sites at 500 eV, without the cores' correlation, at the one k-point (½, ½, 0).", "known_error": "It wasn't checked on this sort of defect, and was no nearer than r²SCAN to other guests' measured barriers. Another k-point moved its change by up to 0.24 eV in a test with a small gap, and by 0.03 or less in four others.", "barrier_eV": 2.62, "each_run_with_its_scf": ["22.2 minutes on 32 vCPUs, with 24 GiB", "25.5 minutes on 32 vCPUs, with 24 GiB"]}, {"method": "RPA+ on HSE06's orbitals", "program": "dft", "how": "HSE06's value, plus the change from HSE06 to exact exchange with random-phase correlation and a local short-range correction, evaluated once on HSE06's orbitals. That is for the whole cell of 128 sites at 500 eV, without the cores' correlation, at the one k-point (½, ½, 0).", "known_error": "It wasn't checked on this sort of defect, and was no nearer than r²SCAN to other guests' measured barriers. Other k-points moved its change by up to 0.05 eV in five hops in Si and Ge.", "barrier_eV": 2.62, "each_run_with_its_scf": ["31.0 minutes on 32 vCPUs, with 38 GiB", "28.0 minutes on 32 vCPUs, with 38 GiB"]}, {"method": "CCSD(T) embedded in RPA+", "program": "dft", "how": "The value in RPA+ on HSE06's orbitals, plus the change when coupled cluster with singles, doubles and perturbative triples replaces it for 64 electrons on and around 1 Zr, 1 Si and 7 C, in the same cell and at the same k-point. It keeps about 8 to 11 virtual natural orbitals for each occupied one, with an MP2 correction for more. The rest of the crystal stays in RPA+.", "known_error": "It wasn't checked on this sort of defect, and was no nearer than r²SCAN to other guests' measured barriers. A larger region or more virtual orbitals moved it by up to 0.03 eV in five simple closed-shell hops.", "barrier_eV": 2.64, "each_run_with_its_scf_and_rpa": ["70.5 minutes on 60 vCPUs, with 52 GiB", "81.0 minutes on 60 vCPUs, with 51 GiB"]}], "warnings_in_those_runs": {"correlation_precision": "With these settings, the correlated method runs partly below double precision."}, "structures": {"about": "r²SCAN's places in the smaller cell, in Å, of the atoms near the change, at the minimum and then at the saddle, where like atoms are paired by nearness. The saddle needn't lie beside the minimum, so the arrows needn't show a single hop, and an atom's periodic image may be nearer to the guest than the place that is shown. A star marks CCSD(T)'s region.", "unit_cell_ang": [[4.356, 0.0, 0.0], [0.0, 4.356, 0.0], [0.0, 0.0, 4.356]], "supercell_ang": [[0.0, 8.713, 8.713], [8.713, 0.0, 8.713], [8.713, 8.713, 0.0]], "atoms": ["Zr* 0.00 0.00 0.00 → 0.58 -0.97 0.66", "Si* -0.11 2.56 -0.14 → 0.00 0.92 -0.56", "C* -1.19 1.55 -1.22 → -1.34 1.59 -1.39", "C* 0.94 3.61 -1.21 → 0.96 3.62 -1.25", "C* -1.18 3.61 0.91 → -1.22 3.62 0.93", "C* 1.02 1.66 0.99 → 0.98 1.46 0.91", "C* 1.13 -0.92 -1.43 → 0.98 -0.63 -1.38", "C* -1.42 -0.93 1.11 → -1.40 -0.82 1.10", "C* 0.95 -2.90 0.92 → 1.05 -3.01 0.92", "Si -0.17 -1.91 2.10 → -0.38 -1.93 2.50", "Si 2.12 -1.91 -0.19 → 2.45 -2.04 -0.20", "Si -0.13 4.94 -0.15 → -0.13 4.72 -0.15", "Si -0.12 2.54 -2.53 → -0.12 2.63 -2.44", "Si -2.50 2.54 -0.15 → -2.34 2.57 -0.14", "Si 2.28 2.58 -0.14 → 2.12 2.59 -0.19", "Si -0.12 2.58 2.25 → -0.16 2.55 2.04", "C 0.93 -0.72 3.09 → 0.94 -0.74 3.13", "Si 2.11 0.34 2.08 → 2.15 0.42 2.10", "C 3.12 -0.72 0.91 → 3.16 -0.74 0.94", "Si 2.10 0.33 -2.38 → 2.12 0.43 -2.42", "Si -2.32 0.31 -2.34 → -2.35 0.34 -2.38", "Si -2.37 -1.90 -0.14 → -2.37 -1.85 -0.14", "Si -0.11 -1.89 -2.39 → -0.15 -1.82 -2.38", "C 0.99 1.43 -3.45 → 0.96 1.48 -3.45", "Si -2.36 0.33 2.08 → -2.39 0.38 2.10", "C -1.21 -2.91 -1.24 → -1.19 -2.88 -1.21", "Si -0.13 -4.01 -0.16 → -0.14 -4.04 -0.17", "C 3.16 1.43 -1.26 → 3.16 1.46 -1.25"]}, "run_times": ["r²SCAN single point, in the DFT code, 2 runs (129 atoms): 10 to 11 s each on 16 vCPUs (AMD EPYC).", "HSE06 single point, in the DFT code, 2 runs (129 atoms): 54 to 56 s each on 16 vCPUs (AMD EPYC).", "RPA+ single point on r²SCAN's orbitals, in the DFT code, 2 runs (129 atoms): 1,336 to 1,533 s each on 32 vCPUs (AMD EPYC).", "RPA+ single point on HSE06's orbitals, in the DFT code, 2 runs (129 atoms): 1,683 to 1,859 s each on 32 vCPUs (AMD EPYC).", "CCSD(T) within RPA+ single point on HSE06's orbitals, in the DFT code, with no result, 2 runs (129 atoms): 2,696 to 2,823 s each on 32 vCPUs (AMD EPYC).", "CCSD(T) within RPA+ single point on HSE06's orbitals, in the DFT code, 2 runs (129 atoms): 4,233 to 4,859 s each on 60 vCPUs (Intel Xeon)."]}